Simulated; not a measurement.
{"formula": "Ba3MgNb2O9", "space_group": "P-3m1", "property": "point defect", "of": {"defect": "Tb on Ba's site", "site": ["Ba", "1a", 0, 0, 0]}, "method": {"name": "HSE06 supercell at one k-point, with the atoms held where r²SCAN left them after a search in PBEsol, and corrected for its size, with the 4f electrons of Tb held in the core, as many as Tb³⁺ has", "program": "VASP 6.6.1, with our DFT code for the band gap and the permittivities, and pydefect 0.10.1 for the correction", "known_error": "This sort of defect wasn't checked systematically, but donors' levels deeper than 0.1 eV were 0.3 eV from measured ones on average, and anion vacancies' 0.5 eV; any level at which the 4f shell of Tb gains or loses an electron is missing, and so is any charge that needs one."}, "notes": ["Charges from +1 to −1 were calculated, in a supercell of 90 atoms whose images lie 10.0 Å apart. There, at one mean-value k-point, away from Γ, VASP relaxed nine defect structures with PBEsol, and then, with r²SCAN, the best at each charge that the defect held. A relaxation stops, often at its first step in the second functional, once it is predicted to gain under 4 meV more in the first or 8 meV in the second, and that gain is counted. One that runs out of steps may have up to 50 meV left. The size correction (after Kumagai and Oba) uses a static permittivity of 27 to 45 by axis. Of two sites it is on the one that is lowest at a charge of +1, by 0.04 eV in PBEsol. Its other charges were started only there, and on another site its levels may differ.", "In such a compound of Nb, HSE06's gap may be too wide as well as too narrow, and the levels' depths err with it.", "The remaining notes are on the crystal's structure and ground state.", "In a wide-gap oxide of Ti, V, Nb, Ta, Mo or W, the gap in r²SCAN is typically 0 to 15% below the measured edge of absorption, by our tests."], "caution": "Some of these results are doubtful; see the notes after them.", "structure": {"cell": {"a": 5.785, "c": 7.1}, "sites": [["Ba", "1a", 0, 0, 0], ["Ba", "2d", "1/3", "2/3", 0.3331], ["Mg", "1b", 0, 0, 0.5], ["Nb", "2d", "1/3", "2/3", 0.8212], ["O", "3e", 0.5, 0, 0], ["O", "6i", 0.1718, 0.8282, 0.6745]], "relaxed_in": "r²SCAN", "starting_structure": "a measured one from the Crystallography Open Database"}, "values": {"host_band_gap_eV": 4.27, "stable_charges": [1, 0], "further_charges_may_be_stable": true, "transition_levels": [{"charges": "+1/0", "above_valence_band_eV": null, "below_conduction_band_eV": null}]}, "ground_state": {"method": "r²SCAN", "program": "our DFT code", "energy_above_hull_meV_per_atom": 0, "magnetic_order": "none"}, "notes_on_the_results": {"notes": ["VASP then ran HSE06 on two of the defect's structures and on the perfect cell, with the atoms held. Those are the states that were stable in r²SCAN or might become so, and the hybrid hasn't tested any other charge. The valence-band top is the perfect cell's highest level, moved by r²SCAN's step from its k-point to the true top, and the gap of 4.3 eV is HSE06's by our DFT code.", "As the Fermi level rises through the gap, the defect's charge goes from +1 to 0. (+1/0) isn't settled: at a charge of 0, the study in r²SCAN, with self-interaction taken out, traps its electron, and the hybrid binds it less than that study does, and by under 0.6 eV if at all, on a structure from that study. It isn't known whether the defect can turn negative.", "Counting from the valence-band top, the study from r²SCAN's energies, in the same gap, has (+1/0) at 3.82 eV. That study's energy at a charge of 0 isn't plain r²SCAN's, whose self-interaction tends to spread a carrier. The trapped electron's energy is taken from its orbital, as calculated in the same structure without that carrier.", "At a charge of +1, it has 7 O at 2.32 to 2.98 Å, where Ba had 12 O at 2.89 Å (of which 5 O are now 3.10 to 3.41 Å away), and lies 0.6 Å off the site.", "With self-interaction taken out, the study in r²SCAN traps an electron 0.45 eV from the conduction-band bottom, at a charge of 0. Methods can differ by half an eV or more on such a carrier, even on one structure.", "The 4f electrons of Tb are held in the core, so any band edge, level or trapping that they would bring is left out. At a charge of −1 the extra electrons spread widely from each of the search's usual starting structures that settled in PBEsol, whose conduction band lies too low. So four distorted starting structures were relaxed again at a k-point where that band lies 0.11 eV higher. None gave a settled structure with those electrons localised in the gap. A DX centre isn't ruled out.", "These further numbers aren't settled. A state at a charge of 0 isn't counted, since a carrier is bound less than in r²SCAN with its self-interaction taken out. If it is counted, then by HSE06's own states, at +1 and 0, (+1/0) lies 0.25 eV below the conduction-band bottom.", "Places off the site weren't searched at a charge of +1, and so small an ion may lie lower at one. Only the nearest neighbours are listed, so longer bonds may be left out.", "No starting structure put a second electron into the first one's distortion, so a state with two may lie lower than any here, which would deepen its level or add one."]}, "run_times": {"this_property": ["Our DFT code, r²SCAN single point (15 atoms, 4×4×4 k-mesh): 8 s on 4 vCPUs (AMD EPYC).", "Our DFT code, HSE06 single point with band energies (15 atoms, 36 k-points, bands at 2 k-points): 39 s on 16 vCPUs (AMD EPYC).", "Our DFT code, r²SCAN single point with band energies (15 atoms, 100 k-points, bands at 4 k-points): 9 s on 4 vCPUs (AMD EPYC).", "Our DFT code, r²SCAN DFPT Γ-point phonons, permittivity and Born charges with their ground state (15 atoms, 4×4×4 k-mesh, further k-points of its own for the field's response): 44 s on 16 vCPUs (Intel Xeon).", "pydefect, finite-size charge corrections, 17 runs: 2 to 5 s each on 4 vCPUs, summing to 49 s.", "Its runs, timed or not, include those on the perfect crystal, and the semilocal search for the defect's structures."]}}